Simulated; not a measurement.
{"formula": "Ba2BiSb2", "space_group": "Immm", "property": "orbital make-up of the electronic states", "method": {"name": "r²SCAN+rVV10, with Löwdin's projections of the states", "program": "our DFT code", "known_error": "In our tests on 61 crystals, our DFT code and VASP agreed within 0.05 eV on a centre and 1 point on a share nine times in ten, but another choice of orbitals often changes a share by 10 to 60% of itself, and typically moves a centre by 0.1 eV, or by 0.3 for an early metal's d and 0.7 for a metal's p."}, "notes": ["Our DFT code projects the states on free atoms' orbitals, made orthogonal by Löwdin's method, and our own script averages over energy, so counts and shares are approximate.", "A shell's centre is the mean energy of the middle 80% of its filled states, over all its element's atoms, and its marks are the means around their 10% and 90% points. Its count includes its share of the bonds, so a formally empty shell has one too.", "Energies are from the Fermi level, and states are counted down to −17 eV. A shell may have gaps between its marks, so its centre is a mean and needn't be a level. Weight in a distant band can pull a mark far out, and the centre too.", "Densities of states are of both spins, and are converged to about 5%, except beside narrow peaks and in dips. Those at the Fermi level are averaged over about 0.1 eV, so beside a steep edge they take in its tail.", "The rest of the states lies in shells that aren't named, such as most elements' outer s, or in no orbital, as between the atoms. Most metals' empty p shells aren't projected on, so their neighbours' counts and shares take in part of that weight.", "The empty d shell of Ba is projected on for the shares, and not for the counts.", "The d shell of Ba is wide enough to take in part of the neighbours' states, so its weight at the Fermi level can be too high.", "These states are calculated without spin–orbit coupling, which would split Ba 5p, Bi 6p and Sb 5p."], "structure": {"cell": {"a": 4.771, "b": 7.622, "c": 10.057}, "sites": [["Ba", "4i", 0, 0, 0.2796], ["Bi", "2b", 0, 0.5, 0.5], ["Sb", "4g", 0, 0.2982, 0]], "relaxed_in": "r²SCAN+rVV10", "starting_structure": "a measured one from the Crystallography Open Database"}, "values": {"filled_shells": {"Ba 5p": {"electrons_per_atom": 6.0, "centre_eV": -13.83, "lower_mark_eV": -14.0, "upper_mark_eV": -13.4}, "Bi 6s": {"electrons_per_atom": 1.9, "centre_eV": -10.73, "lower_mark_eV": -11.5, "upper_mark_eV": -6.4}, "Bi 6p": {"electrons_per_atom": 3.7, "centre_eV": -2.28, "lower_mark_eV": -5.5, "upper_mark_eV": -0.6}, "Sb 5s": {"electrons_per_atom": 1.8, "centre_eV": -8.85, "lower_mark_eV": -10.4, "upper_mark_eV": -6.2}, "Sb 5p": {"electrons_per_atom": 4.1, "centre_eV": -2.13, "lower_mark_eV": -5.0, "upper_mark_eV": -0.8}}, "states_at_the_fermi_level_per_eV_per_atom": 0.43, "mean_states_per_eV_per_atom_in_ranges_from_the_fermi_level": {"−1.5 to 0 eV": 0.57, "−0.3 to 0 eV": 0.43, "0 to 0.3 eV": 0.36, "0 to 1.5 eV": 0.37}, "shares_at_the_fermi_level_percent": {"Sb 5p": 42, "Bi 6p": 27, "Ba 5d": 20, "Sb 5s": 6, "Bi 6s": 1, "the rest": 4}, "states_at_the_fermi_level_per_eV_per_atom_of_its_element": {"Ba 5d": 0.21, "Bi 6s": 0.031, "Bi 6p": 0.58, "Sb 5s": 0.06, "Sb 5p": 0.45}}, "ground_state": {"method": "r²SCAN+rVV10", "program": "our DFT code", "energy_above_hull_meV_per_atom": 0, "magnetic_order": "none"}, "notes_on_the_results": {"notes": ["Within 1.5 eV of the Fermi level the density of states, per eV and atom and averaged over about 0.1 eV, is highest (1.15) at −1.35 eV. It stays above half of that from −2.68 to −1.12 eV. Within 1.5 eV of the Fermi level it is lowest (0.18) at +0.55 eV."]}, "run_times": {"this_property": ["Our DFT code, r²SCAN+rVV10 single point with density of states, 2 runs (5 atoms, 9×9×9 k-mesh, 16×16×16 k-mesh for the density of states): 22 to 25 s each on 16 vCPUs (AMD EPYC).", "Of these, the runs added for the analysis of the shells used 5.9 vCPU-minutes.", "Of these, the runs added for the analysis of the Fermi level used 6.7 vCPU-minutes."]}}